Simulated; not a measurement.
{"formula": "Sr2ZnGe2OS6", "space_group": "P-42_1m", "property": "second-order optical susceptibility", "method": {"name": "r²SCAN perturbation theory to third order, for the electrons at low frequency with the ions held", "program": "The DFT code, with our own scripts for the figures over directions", "known_error": "In our tests on 17 crystals with gaps over 1.5 eV in r²SCAN, a main entry was typically 15% from the one measured with infrared light and at worst 3 times it, in NaNO₂, and small entries were far rougher."}, "notes": ["The response has local fields but no excitons, and keeps r²SCAN's own gap, which is about 2.9 eV on its k-mesh, though a mesh can miss the band edges.", "d is half of χ⁽²⁾, in Voigt's notation with x, y and z along a, b and c. Symmetry, and Kleinman's at low frequency, gives the entries that aren't listed, and all change sign in the inverted crystal.", "A powder's d is Kurtz and Perry's root mean square over orientations, which ignores phase matching. The largest d is a size, without its sign.", "Miller's ratio is the powder's d over the cube of the mean linear susceptibility.", "r²SCAN can make the gap of an oxide of Zn far too narrow and the electrons' response too large, as in our tests it made ZnO's d₃₃ three times what Zu et al. (arXiv:2304.14532) measured.", "The remaining notes are on the crystal's structure and ground state.", "The gap in r²SCAN is typically 20 to 30% too narrow, by our tests."], "values": {"powder_d_pm_per_V": 0.52, "largest_d_with_pump_and_harmonic_polarised_alike_pm_per_V": 0.71, "light_polarised_for_that_d": "at θ = 55° from z and φ = 45° from x", "d_pm_per_V": {"d14": -0.62}, "refractive_indices_for_light_polarised": {"across c": 2.096, "along c": 2.164}, "miller_ratio_pm_per_V": 0.012}, "structure": {"cell": {"a": 9.443, "c": 6.205}, "sites": [["Sr", "4e", 0.1584, 0.6584, 0.4998], ["Zn", "2a", 0, 0, 0], ["Ge", "4e", 0.3735, 0.8735, 0.0768], ["O", "2c", 0, 0.5, 0.8047], ["S", "4e", 0.3658, 0.8658, 0.7306], ["S", "8f", 0.0625, 0.1759, 0.7568]], "relaxed_in": "r²SCAN", "starting_structure": "a measured one from the Crystallography Open Database"}, "ground_state": {"method": "r²SCAN", "program": "dft", "energy_above_hull_meV_per_atom": 0, "magnetic_order": "none"}, "run_times": {"this_property": ["r²SCAN DFPT Raman tensors and χ⁽²⁾ with their ground state (24 atoms, 36 k-points, further k-points of its own for the field's response): 3.9 min on 16 vCPUs (AMD EPYC)."]}}